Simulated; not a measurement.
{"formula": "PbN2I2", "space_group": "C2/m", "property": "Bader charges", "method": {"name": "r²SCAN+rVV10, with Bader's analysis of the density", "program": "our DFT code", "known_error": "In our tests on over 100 crystals, our DFT code's and VASP's mean charges of an element differed by 0.01 e in the median, and by about 0.3 e at most, in perchlorates, where our DFT code's match a calculation with all the electrons."}, "notes": ["A Bader charge is not an oxidation state: in a salt it's usually smaller, and in an alloy it also counts how the atoms share the space.", "Our own script averages the atoms' charges, and gives any maximum of the density on a bond between two like atoms of a non-metal or metalloid to those atoms.", "The values leave out spin–orbit coupling.", "The remaining notes are on the crystal's structure and ground state.", "Without spin–orbit coupling, the gap in r²SCAN+rVV10 of a halide of Tl or Pb is typically about 10% too narrow.", "With spin–orbit coupling a gap in r²SCAN+rVV10 is usually too narrow, so it needn't be nearer the real one than the gap without."], "caution": "The crystal's structure or ground state is in some doubt; see the notes after the results.", "structure": {"cell": {"a": 7.828, "b": 4.553, "c": 9.956, "beta": 91.01}, "sites": [["Pb", "2a", 0, 0, 0], ["N", "4i", 0.069, 0, 0.51], ["I", "4i", 0.3386, 0, 0.1905]], "relaxed_in": "r²SCAN+rVV10", "starting_structure": "a calculated one from the Alexandria database"}, "values": {"mean_charges_e": {"Pb": 1.0, "N": -0.01, "I": -0.48}, "mean_basin_volumes_Å3": {"Pb": 26.6, "N": 19.6, "I": 50.5}}, "ground_state": {"method": "r²SCAN+rVV10", "program": "our DFT code", "energy_above_hull_meV_per_atom": 16, "magnetic_order": "none"}, "notes_on_the_results": {"notes": ["The basins leave out 6% of the cell, where the density is under 0.001 electrons per bohr³.", "The remaining notes are on the crystal's structure and ground state.", "The crystal's relaxation moved far from the starting structure."]}, "run_times": {"this_property": ["Our DFT code, r²SCAN+rVV10 single point with Bader charges (5 atoms, 216 k-points): 31 s on 4 vCPUs (Intel Xeon)."]}}